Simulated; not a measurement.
{"formula": "La3RuAl", "space_group": "P-1", "property": "Bader charges", "method": {"name": "r²SCAN, with Bader's analysis of the density", "program": "our DFT code", "known_error": "In our tests on over 100 crystals, our DFT code's and VASP's mean charges of an element differed by 0.01 e in the median, and by about 0.3 e at most, in perchlorates, where our DFT code's match a calculation with all the electrons."}, "notes": ["Sites are numbered by element in the order of the structure's list, and are given only where an element's atoms differ by 0.05 e or more.", "A Bader charge is not an oxidation state: in a salt it's usually smaller, and in an alloy it also counts how the atoms share the space.", "Our own script averages the atoms' charges, and gives any maximum of the density on a bond between two like atoms of a non-metal or metalloid to those atoms.", "Electrons between the atoms, as in an electride, count as an atom's unless the density has a maximum there.", "The remaining notes are on the crystal's structure and ground state.", "The crystal's structure is within 0.1 Å of space group C2/m."], "values": {"mean_charges_e": {"La": 0.94, "Ru": -1.53, "Al": -1.29}, "charges_of_unlike_sites_e": {"La1": 0.9, "La2": 0.89, "La3": 1.03}, "mean_basin_volumes_Å3": {"La": 27.5, "Ru": 27.4, "Al": 34.3}}, "structure": {"cell": {"a": 5.498, "b": 6.457, "c": 9.6, "alpha": 108.91, "beta": 90.11, "gamma": 115.07}, "sites": [["La", "2i", 0.1181, 0.2369, 0.2529], ["La", "2i", 0.1468, 0.2928, 0.6374], ["La", "2i", 0.3723, 0.7458, 0.0737], ["Ru", "2i", 0.0999, 0.197, 0.9339], ["Al", "2i", 0.413, 0.8264, 0.5595]], "relaxed_in": "r²SCAN", "starting_structure": "a calculated one from the Alexandria database"}, "ground_state": {"method": "r²SCAN", "program": "our DFT code", "energy_above_hull_meV_per_atom": 89, "magnetic_order": "none"}, "run_times": {"this_property": ["Our DFT code, r²SCAN single point with Bader charges (10 atoms, 336 k-points): 27 s on 16 vCPUs (Intel Xeon)."]}}